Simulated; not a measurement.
{"formula": "KHF2", "space_group": "I4/mcm", "property": "orbital make-up of the electronic states", "method": {"name": "r²SCAN, with Löwdin's projections of the states", "program": "our DFT code", "known_error": "In our tests on 61 crystals, our DFT code and VASP agreed within 0.05 eV on a centre and 1 point on a share nine times in ten, but another choice of orbitals often changes a share by 10 to 60% of itself, and typically moves a centre by 0.1 eV, or by 0.3 for an early metal's d and 0.7 for a metal's p."}, "notes": ["Our DFT code projects the states on free atoms' orbitals, made orthogonal by Löwdin's method, and our own script averages over energy, so counts and shares are approximate.", "A shell's centre is the mean energy of the middle 80% of its filled states, over all its element's atoms, and its marks are the means around their 10% and 90% points. Its count includes its share of the bonds, so a formally empty shell has one too.", "What a shell has below the lowest energy that is counted, as in the 2s bands of N, O and F, is left out, so its count can be short.", "Energies are from the valence-band top, and states are counted down to −12 eV, or −17 for K 3p. A shell may have gaps between its marks, so its centre is a mean and needn't be a level. Weight in a distant band can pull a mark far out, and the centre too.", "The shares of the highest filled and the lowest empty state are means over any states that are degenerate with them. Those within 0.3 eV can differ, since a flatter band nearby can outweigh that state.", "The remaining notes are on the crystal's structure and ground state.", "The gap of a halide in r²SCAN is typically 25 to 35% too narrow, by our tests."], "caution": "Some of these results are doubtful; see the notes after them.", "values": {"filled_shells": {"K 3p": {"electrons_per_atom": 6.0, "centre_eV": -9.03, "lower_mark_eV": -9.3, "upper_mark_eV": -8.8}, "H 1s": {"electrons_per_atom": 0.3, "centre_eV": -4.55, "lower_mark_eV": -4.8, "upper_mark_eV": -4.3}, "F 2p": {"electrons_per_atom": 5.7, "centre_eV": -0.83, "lower_mark_eV": -3.8, "upper_mark_eV": -0.2}}, "shares_within_0.3_eV_of_the_valence_band_top_percent": {"F 2p": 99, "the rest": 1}, "shares_within_0.3_eV_of_the_conduction_band_bottom_percent": {"H 1s": 5, "F 2p": 1, "the rest": 94}, "shares_of_the_highest_filled_state_percent": {"F 2p": 100}, "shares_of_the_lowest_empty_state_percent": {"H 1s": 4, "the rest": 95}}, "structure": {"cell": {"a": 5.615, "c": 6.731}, "sites": [["K", "4a", 0, 0, 0.25], ["H", "4d", 0, 0.5, 0], ["F", "8h", 0.1434, 0.6434, 0]], "relaxed_in": "r²SCAN", "starting_structure": "a measured one from the Crystallography Open Database"}, "ground_state": {"method": "r²SCAN", "program": "our DFT code", "energy_above_hull_meV_per_atom": 0, "magnetic_order": "none"}, "notes_on_the_results": {"notes": ["The highest energy at which K 3p holds most of the states is −8.68 eV, and the next band begins 3.85 eV above that.", "The rest of the states lies in shells that aren't named, such as most elements' outer s, or in no orbital, as between the atoms. At the conduction-band bottom it is so large that the named shells are a poor description. Most metals' empty p shells aren't projected on, so their neighbours' counts and shares take in part of that weight."]}, "run_times": {"this_property": ["Our DFT code, r²SCAN single point with density of states (8 atoms, 7×7×7 k-mesh, 14×14×14 k-mesh for the density of states): 6 s on 16 vCPUs (AMD EPYC)."]}}